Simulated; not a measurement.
{"material": "amorphous La₀.₉Ba₀.₁O₁.₄₅ on 4H-SiC", "family": "amorphous insulators on GaN and silicon carbide", "design": {"channel": "4H-SiC", "host": "La", "guest": "Ba", "share": 0.1, "nitrogen": 0}, "what": "one cell of amorphous La₀.₉Ba₀.₁O₁.₄₅", "formula": "Ba4La34O55", "method": "Quenched from the melt with the learned potential PET-MAD, which also gave the vibrations, and relaxed with its cell in r²SCAN (our DFT code). The gap with vibrations is from one snapshot, so its difference from the gap at rest is noisy. A gap is at Γ. It passes over one filled level for every 20 anions, and up to as many empty ones that are spread over fewer than ten atoms. The optical permittivity is from r²SCAN in VASP.", "check_against_measurements": {"summary": "Barriers for holes were compared with 18 photoemission values from three groups, mostly of simple oxides on GaN. A change of insulator within one group's values was 0.63 eV off, against 1.03 eV for predicting no change, but among the metal oxides alone it was hardly better than predicting no change. Barriers for electrons failed the same check (1.6 eV off, no better than no change), and oxynitrides, the interface's own dipole and the other properties are unchecked.", "properties": {"barrier for holes": {"bar": "missed, with an error in a change of 0.63 eV, where 0.5 was allowed and predicting no change gives 1.03", "least_change_taken_as_resolved": "0.65 eV"}}, "failed": {"barrier for electrons": "an error in a change of 1.63 eV, against a bar of 0.50 and 1.60 for predicting no change"}}, "known_limit": "Against 12 measured cases on GaN and SiC, ten of this method's conduction edges were within about 0.8 eV, as often high as low. MgO's was about 3 eV too low, and that of an oxide of Al and Ti 1.5 eV too high. So a change in the barrier for electrons between insulators was no better than predicting none.", "caveats": ["By our own rule, a cell is partly crystallised if its cations' strongest Bragg peak is over half a perfect crystal's. Glassy ones have 0.15 to 0.4 of it, and some lie between.", "The hybrid's gaps of these glasses can miss those of real films by about 2 eV either way. Silica's is 9.9 eV against a measured 8.9 (Afanas'ev and Stesmans, 2000), and MgO's barriers on GaN are 2.3 eV for holes and 0.1 for electrons, against a measured 1.2 and 2.8 (Supardan and colleagues, 2019)."], "quench_ps": 13.8, "partly_crystallised": false, "density_g_cm3": 5.825, "optical_permittivity_zz": 4.12, "gap_ev": {"r2scan": 3.402, "hse06": 4.31, "dielectric_dependent_pbe0": 4.99, "dielectric_dependent_pbe0_with_vibrations": 4.849}, "cations": {"Ba": {"anions_around": 4.25, "median_bond_angstrom": 2.622}, "La": {"anions_around": 6.176, "median_bond_angstrom": 2.448}}, "largest_force_left_ev_angstrom": 0.033, "structure_from_learned_potential": {"lattice_angstrom": [[12.034, 0.0, 0.0], [0.0, 12.034, 0.0], [0.0, 0.0, 12.034]], "sites_fractional": [["O", 0.1854, 0.5309, 0.6908], ["O", 0.8048, 0.1266, 0.7488], ["La", 0.4681, 0.8141, 0.3067], ["La", 0.3072, 0.0271, 0.0347], ["O", 0.2906, 0.858, 0.9547], ["La", 0.8295, 0.7541, 0.8959], ["La", 0.4645, 0.9867, 0.5412], ["La", 0.1186, 0.5604, 0.1882], ["O", 0.6153, 0.1592, 0.2564], ["O", 0.032, 0.2805, 0.5213], ["O", 0.5568, 0.7484, 0.1523], ["O", 0.1872, 0.9295, 0.1929], ["O", 0.9615, 0.9088, 0.7849], ["La", 0.1041, 0.8275, 0.916], ["La", 0.5634, 0.6017, 0.8674], ["O", 0.5489, 0.2995, 0.783], ["O", 0.4042, 0.0597, 0.7101], ["O", 0.7579, 0.5254, 0.8634], ["O", 0.7773, 0.3672, 0.6871], ["La", 0.5183, 0.2656, 0.3718], ["La", 0.0186, 0.0086, 0.1645], ["O", 0.8395, 0.2382, 0.355], ["O", 0.7353, 0.9269, 0.8833], ["La", 0.6336, 0.7048, 0.5306], ["O", 0.5508, 0.5826, 0.6753], ["O", 0.7333, 0.5299, 0.5313], ["O", 0.4831, 0.6524, 0.4263], ["La", 0.1904, 0.5291, 0.879], ["O", 0.5297, 0.7818, 0.9197], ["O", 0.939, 0.865, 0.024], ["Ba", 0.4315, 0.3344, 0.0497], ["O", 0.6424, 0.2359, 0.5124], ["O", 0.8665, 0.0424, 0.5178], ["O", 0.1802, 0.6626, 0.0237], ["O", 0.4857, 0.5408, 0.0354], ["La", 0.5942, 0.4072, 0.611], ["La", 0.85, 0.5469, 0.693], ["O", 0.3861, 0.1491, 0.4434], ["O", 0.0609, 0.848, 0.5051], ["O", 0.4354, 0.9577, 0.1647], ["La", 0.3594, 0.631, 0.6354], ["La", 0.7717, 0.2198, 0.1549], ["O", 0.3233, 0.9118, 0.4063], ["O", 0.78, 0.6512, 0.0621], ["La", 0.8727, 0.5496, 0.382], ["La", 0.5981, 0.0942, 0.7978], ["La", 0.2867, 0.0725, 0.297], ["O", 0.7268, 0.6493, 0.3275], ["O", 0.2732, 0.1982, 0.1287], ["La", 0.8069, 0.93, 0.6641], ["Ba", 0.0817, 0.047, 0.5432], ["La", 0.7409, 0.3161, 0.8694], ["O", 0.9834, 0.5577, 0.5457], ["La", 0.8868, 0.0517, 0.9091], ["La", 0.0757, 0.7203, 0.6424], ["La", 0.1694, 0.7879, 0.3608], ["O", 0.9361, 0.4551, 0.2244], ["O", 0.0999, 0.0499, 0.9792], ["La", 0.023, 0.2793, 0.3129], ["O", 0.0062, 0.6835, 0.2884], ["La", 0.8391, 0.2337, 0.5638], ["La", 0.3618, 0.5226, 0.3629], ["La", 0.1079, 0.2577, 0.9987], ["La", 0.1395, 0.4472, 0.5295], ["Ba", 0.8343, 0.7896, 0.2103], ["La", 0.3685, 0.7057, 0.0514], ["La", 0.8867, 0.4842, 0.0311], ["O", 0.6255, 0.9825, 0.6509], ["O", 0.9958, 0.6569, 0.8331], ["O", 0.9764, 0.195, 0.1414], ["O", 0.4921, 0.4222, 0.2561], ["La", 0.5962, 0.9198, 0.0425], ["O", 0.815, 0.0079, 0.2097], ["O", 0.2202, 0.6408, 0.4879], ["La", 0.7321, 0.0478, 0.3741], ["O", 0.4787, 0.0178, 0.9328], ["O", 0.3032, 0.6701, 0.2425], ["O", 0.7178, 0.3934, 0.0769], ["O", 0.7142, 0.1459, 0.9789], ["Ba", 0.3461, 0.2671, 0.7105], ["O", 0.0993, 0.0987, 0.338], ["O", 0.4567, 0.802, 0.6207], ["O", 0.9217, 0.3033, 0.9301], ["O", 0.3938, 0.4246, 0.542], ["La", 0.3979, 0.8687, 0.7945], ["O", 0.7807, 0.7319, 0.6848], ["O", 0.0853, 0.4478, 0.0351], ["La", 0.6259, 0.5613, 0.1734], ["O", 0.2606, 0.337, 0.8939], ["O", 0.612, 0.8936, 0.4152], ["O", 0.2172, 0.7935, 0.7375], ["O", 0.173, 0.4333, 0.3334], ["O", 0.367, 0.6196, 0.8405]]}, "structure_after_r2scan": {"lattice_angstrom": [[11.45, 0.074, 0.134], [0.074, 12.307, 0.496], [0.134, 0.496, 12.467]], "sites_fractional": [["O", 0.1645, 0.5395, 0.6975], ["O", 0.8095, 0.1367, 0.7525], ["La", 0.4938, 0.8087, 0.3023], ["La", 0.2991, 0.0154, 0.0301], ["O", 0.2838, 0.853, 0.9536], ["La", 0.8052, 0.7405, 0.8862], ["La", 0.4649, 0.9803, 0.5309], ["La", 0.1129, 0.5606, 0.1937], ["O", 0.5961, 0.1381, 0.2922], ["O", 0.0126, 0.3072, 0.5087], ["O", 0.5586, 0.7409, 0.1446], ["O", 0.1935, 0.9384, 0.1968], ["O", 0.9761, 0.908, 0.774], ["La", 0.0965, 0.8069, 0.909], ["La", 0.5525, 0.587, 0.874], ["O", 0.5425, 0.2907, 0.7984], ["O", 0.4076, 0.048, 0.6959], ["O", 0.7504, 0.5192, 0.8609], ["O", 0.7801, 0.3656, 0.6925], ["La", 0.5169, 0.2656, 0.394], ["La", 0.0231, 0.0347, 0.1816], ["O", 0.8233, 0.2247, 0.3565], ["O", 0.7211, 0.9313, 0.8421], ["La", 0.6377, 0.7102, 0.545], ["O", 0.5428, 0.5868, 0.6868], ["O", 0.7325, 0.5383, 0.5434], ["O", 0.4761, 0.6645, 0.4491], ["La", 0.1796, 0.5298, 0.8821], ["O", 0.546, 0.7681, 0.9134], ["O", 0.9075, 0.8546, 0.9969], ["Ba", 0.4369, 0.3233, 0.0167], ["O", 0.626, 0.2606, 0.5405], ["O", 0.8956, 0.053, 0.5272], ["O", 0.1716, 0.6568, 0.0273], ["O", 0.4741, 0.5309, 0.0497], ["La", 0.5892, 0.4188, 0.6247], ["La", 0.8616, 0.5338, 0.7011], ["O", 0.3657, 0.1425, 0.4427], ["O", 0.0678, 0.8575, 0.4988], ["O", 0.4512, 0.9567, 0.1496], ["La", 0.349, 0.6446, 0.64], ["La", 0.7501, 0.1992, 0.1624], ["O", 0.3414, 0.9099, 0.3904], ["O", 0.7812, 0.6365, 0.0536], ["La", 0.8668, 0.5586, 0.3893], ["La", 0.5967, 0.0924, 0.7671], ["La", 0.3175, 0.0742, 0.2802], ["O", 0.7161, 0.6518, 0.318], ["O", 0.286, 0.1878, 0.1059], ["La", 0.8204, 0.9308, 0.6611], ["Ba", 0.1171, 0.05, 0.5238], ["La", 0.7505, 0.2998, 0.8704], ["O", 0.9802, 0.5756, 0.5436], ["La", 0.8909, 0.0325, 0.9032], ["La", 0.059, 0.7297, 0.6381], ["La", 0.1734, 0.7893, 0.357], ["O", 0.9215, 0.4666, 0.2335], ["O", 0.0855, 0.0624, 0.9889], ["La", 0.0103, 0.2916, 0.3149], ["O", 0.0067, 0.6912, 0.2881], ["La", 0.8318, 0.2308, 0.5705], ["La", 0.3687, 0.533, 0.378], ["La", 0.107, 0.2624, 0.9993], ["La", 0.1375, 0.4583, 0.5354], ["Ba", 0.8343, 0.7862, 0.1909], ["La", 0.3684, 0.6998, 0.0582], ["La", 0.8841, 0.4718, 0.0316], ["O", 0.6491, 0.0219, 0.6008], ["O", 0.9887, 0.6503, 0.8477], ["O", 0.9594, 0.217, 0.1448], ["O", 0.5179, 0.4336, 0.2961], ["La", 0.5996, 0.9196, 0.0224], ["O", 0.8269, 0.9986, 0.2293], ["O", 0.2205, 0.6458, 0.4905], ["La", 0.7475, 0.0368, 0.394], ["O", 0.4746, 0.0113, 0.9149], ["O", 0.3067, 0.6723, 0.2456], ["O", 0.7113, 0.366, 0.0655], ["O", 0.728, 0.1197, 0.9919], ["Ba", 0.3367, 0.264, 0.7136], ["O", 0.1143, 0.1178, 0.3231], ["O", 0.4699, 0.8096, 0.6318], ["O", 0.9406, 0.3386, 0.9067], ["O", 0.3764, 0.4255, 0.5568], ["La", 0.4, 0.8633, 0.7962], ["O", 0.8071, 0.7319, 0.6772], ["O", 0.0938, 0.4384, 0.0559], ["La", 0.6292, 0.554, 0.1743], ["O", 0.2614, 0.3402, 0.886], ["O", 0.6238, 0.8796, 0.422], ["O", 0.2151, 0.7867, 0.7334], ["O", 0.1731, 0.4484, 0.3454], ["O", 0.3557, 0.6198, 0.8463]]}, "run_times": ["r²SCAN and HSE06 on the channel's crystal in our DFT code (8 atoms): 8 s on 16 vCPUs (Intel Xeon).", "melt, quench and vibrations of the glass with PET-MAD, 6 runs (93 atoms): 1,016 to 1,353 s each on 4 vCPUs (AMD EPYC).", "r²SCAN relaxation of the glass in our DFT code, 6 runs (93 atoms): 208 to 926 s each on 16 vCPUs (Intel Xeon).", "levels of the glass in our DFT code, once with HSE06 and twice with dielectric-dependent PBE0, 6 runs (93 atoms): 450 to 1,566 s each on 16 vCPUs (Intel Xeon).", "melt and quench of the insulator on the channel with PET-MAD, 10 runs (261 atoms): 1,028 to 2,006 s each on 16 vCPUs (AMD EPYC).", "r²SCAN relaxation of the stack in our DFT code, 10 runs (357 atoms): 230 to 649 s each on 16 vCPUs (Intel Xeon)."]}